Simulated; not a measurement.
{"formula": "BiGeF5", "space_group": "P1", "property": "orbital make-up of the electronic states", "method": {"name": "r²SCAN, with Löwdin's projections of the states", "program": "our DFT code", "known_error": "In our tests on 61 crystals, our DFT code and VASP agreed within 0.05 eV on a centre and 1 point on a share nine times in ten, but another choice of orbitals often changes a share by 10 to 60% of itself, and typically moves a centre by 0.1 eV, or by 0.3 for an early metal's d and 0.7 for a metal's p."}, "notes": ["Our DFT code projects the states on free atoms' orbitals, made orthogonal by Löwdin's method, and our own script averages over energy, so counts and shares are approximate.", "A shell's centre is the mean energy of the middle 80% of its filled states, over all its element's atoms, and its marks are the means around their 10% and 90% points. Its count includes its share of the bonds, so a formally empty shell has one too.", "What a shell has below the lowest energy that is counted, as in the 2s bands of N, O and F, is left out, so its count can be short.", "Energies are from the valence-band top, and states are counted down to −12 eV, or −17 for Bi 6s and Ge 4s. A shell may have gaps between its marks, so its centre is a mean and needn't be a level. Weight in a distant band can pull a mark far out, and the centre too.", "The shares of the highest filled and the lowest empty state are means over any states that are degenerate with them. Those within 0.3 eV can differ, since a flatter band nearby can outweigh that state.", "The rest of the states lies in shells that aren't named, such as most elements' outer s, or in no orbital, as between the atoms.", "These states are calculated without spin–orbit coupling, which would split Bi 6p.", "The remaining notes are on the crystal's structure and ground state.", "Without spin–orbit coupling, the gap in r²SCAN of a compound of Pb, Bi or Po can be far wider than the real one, as it is in PbTe and Bi₂Te₃.", "With spin–orbit coupling a gap in r²SCAN is usually too narrow, so it needn't be nearer the real one than the gap without."], "caution": "The crystal's structure or ground state is in some doubt; see the notes after the results.", "structure": {"cell": {"a": 4.938, "b": 6.8, "c": 7.163, "alpha": 97.31, "beta": 107.9, "gamma": 93.8}, "sites": [["Bi", "1a", 0, 0, 0], ["Bi", "1a", 0.4874, 0.4942, 0.0231], ["Ge", "1a", 0.1819, 0.736, 0.4634], ["Ge", "1a", 0.7424, 0.2378, 0.561], ["F", "1a", 0.0941, 0.2777, 0.7887], ["F", "1a", 0.1046, 0.9684, 0.3376], ["F", "1a", 0.0682, 0.8384, 0.6738], ["F", "1a", 0.1177, 0.6597, 0.0518], ["F", "1a", 0.3078, 0.3032, 0.1862], ["F", "1a", 0.5937, 0.4268, 0.6988], ["F", "1a", 0.6308, 0.0429, 0.6954], ["F", "1a", 0.6102, 0.8367, 0.9966], ["F", "1a", 0.7506, 0.2293, 0.0717], ["F", "1a", 0.7841, 0.6256, 0.3326]], "relaxed_in": "r²SCAN", "starting_structure": "a calculated one from the Alexandria database"}, "values": {"filled_shells": {"Bi 6s": {"electrons_per_atom": 1.9, "centre_eV": -7.88, "lower_mark_eV": -10.1, "upper_mark_eV": -1.4}, "Bi 6p": {"electrons_per_atom": 1.0, "centre_eV": -4.6, "lower_mark_eV": -5.8, "upper_mark_eV": -2.2}, "Ge 4s": {"electrons_per_atom": 1.7, "centre_eV": -3.3, "lower_mark_eV": -7.6, "upper_mark_eV": -0.1}, "Ge 4p": {"electrons_per_atom": 1.0, "centre_eV": -2.95, "lower_mark_eV": -5.3, "upper_mark_eV": -0.1}, "F 2p": {"electrons_per_atom": 5.6, "centre_eV": -3.53, "lower_mark_eV": -5.8, "upper_mark_eV": -2.1}}, "shares_within_0.3_eV_of_the_valence_band_top_percent": {"Ge 4s": 43, "F 2p": 36, "Ge 4p": 17, "Bi 6s": 2, "Bi 6p": 1, "the rest": 1}, "shares_within_0.3_eV_of_the_conduction_band_bottom_percent": {"Bi 6p": 53, "Ge 4p": 27, "F 2p": 9, "the rest": 11}, "shares_of_the_highest_filled_state_percent": {"Ge 4s": 43, "F 2p": 34, "Ge 4p": 19, "Bi 6s": 2, "the rest": 1}, "shares_of_the_lowest_empty_state_percent": {"Bi 6p": 41, "Ge 4p": 36, "F 2p": 11, "the rest": 11}}, "ground_state": {"method": "r²SCAN", "program": "our DFT code", "energy_above_hull_meV_per_atom": 47, "magnetic_order": "none"}, "notes_on_the_results": {"notes": ["The remaining notes are on the crystal's structure and ground state.", "The crystal's relaxation moved far from the starting structure."]}, "run_times": {"this_property": ["Our DFT code, r²SCAN single point with density of states (14 atoms, 96 k-points, 972-point k-mesh for the density of states): 92 s on 16 vCPUs (AMD EPYC)."]}}